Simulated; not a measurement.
{"formula": "BaEuZnTe3", "space_group": "Cmcm", "property": "relaxed structure and formation energy", "method": {"name": "r²SCAN+rVV10", "program": "dft"}, "notes": ["A learned potential took the relaxation's first steps, and DFT finished it. No distortion of lower symmetry was looked for, except any that an order of spins or orbitals brings, so the crystal may be unstable against one.", "The hull is built from a list of measured and predicted phases of these elements, in the same method. Most of those were relaxed by a learned potential and then loosely by DFT, which in a few left the potential's cell as it was.", "A label such as Te1 counts that element's sites, in the structure's order.", "Our list of phases has no other structure of this formula, so none was compared.", "r²SCAN can make the volume of a compound of divalent Eu 5% too small."], "caution": "Some of these results are doubtful; see the notes after them.", "values": {"formation_energy_eV_per_atom": -1.509, "energy_above_hull_meV_per_atom": 31, "cohesive_energy_eV_per_atom": 3.81, "band_gap_eV": 0.0, "states_at_fermi_level_per_eV_per_atom": 0.08, "unenhanced_sommerfeld_coefficient_mJ_per_K2_per_mol_of_atoms": 0.19, "density_g_per_cm3": 6.0, "volume_Å3_per_atom": 34.0, "magnetic_order": "ferromagnetic", "kind_of_order_is_decided_in_this_method": false, "net_moment_μB_per_formula_unit": 7.0, "formation_energy_with_spin_orbit_eV_per_atom": -1.501, "band_gap_with_spin_orbit_eV": 0.0, "states_at_fermi_level_with_spin_orbit_per_eV_per_atom": null, "dimensions_of_bonding": 3, "is_polar": false, "nearest_neighbours_Å": {"Zn–Te": 2.65, "Eu–Te": 3.18, "Ba–Te": 3.5}, "neighbours": {"Ba": "8 Te (2 at 3.50, 4 at 3.51 and 2 at 4.19 Å) and 2 Zn at 3.91 Å [1 more Te at 4.80 Å]", "Eu": "6 Te (2 at 3.18 and 4 at 3.24 Å) [EuTe₆ octahedron]", "Zn": "4 Te (2 at 2.65 and 2 at 2.79 Å) [ZnTe₄ tetrahedron]", "Te1": "2 Zn at 2.79 Å (109° apart), 2 Eu at 3.18 Å and 2 Ba at 3.50 Å", "Te2": "1 Zn at 2.65 Å, 2 Eu at 3.24 Å and 3 Ba (2 at 3.51 and 1 at 4.19 Å)"}, "shortest_distances_of_other_pairs_Å": {"Eu–Zn": 3.81}, "lowest_mixture_of_other_formulas": [{"formula": "BaTe", "space_group": "Fm-3m", "share_of_atoms": 0.333, "formation_energy_eV_per_atom": -2.114, "structure_is_from": "the Materials Project"}, {"formula": "EuTe", "space_group": "Fm-3m", "share_of_atoms": 0.333, "formation_energy_eV_per_atom": -1.973, "structure_is_from": "the Materials Project"}, {"formula": "ZnTe", "space_group": "F-43m", "share_of_atoms": 0.333, "formation_energy_eV_per_atom": -0.534, "structure_is_from": "the Materials Project"}], "energy_above_that_mixture_meV_per_atom": 31}, "structure": {"cell": {"a": 4.537, "b": 14.949, "c": 12.031}, "sites": [["Ba", "4c", 0, 0.2516, 0.25], ["Eu", "4a", 0, 0, 0], ["Zn", "4c", 0, 0.5384, 0.25], ["Te", "4c", 0, 0.9303, 0.25], ["Te", "8f", 0, 0.3566, 0.5729]], "relaxed_in": "r²SCAN+rVV10", "before_relaxation": {"source": "a calculated one from the Open Quantum Materials Database", "space_group": "Cmcm", "cell": {"a": 4.567, "b": 15.18, "c": 12.14}, "sites": [["Ba", "4c", 0, 0.2491, 0.25], ["Eu", "4a", 0, 0, 0], ["Zn", "4c", 0, 0.5367, 0.25], ["Te", "4c", 0, 0.929, 0.25], ["Te", "8f", 0, 0.359, 0.5731]]}}, "notes_on_the_results": {"notes": ["The values with spin–orbit coupling rest on a further run, with no atom moved and the spins started along c. All the others leave it out. The states vary steeply with energy near the Fermi level, so their average can be far from the density at that level itself.", "The states at the Fermi level are averaged over about 0.1 eV. Its bands overlap so little that this average may be what gives it most of them, so they and the Sommerfeld coefficient are only rough.", "Through its 8 Te, Ba shares faces with 2 Ba, edges with 4 Ba, 6 Eu and 3 Zn, and corners with 4 Eu and 4 Zn. Through its 6 Te, Eu shares edges with 6 Ba, 2 Eu and 4 Zn, and corners with 4 Ba and 2 Eu (Eu–Te–Eu 142°). Through its 4 Te, Zn shares edges with 3 Ba and 4 Eu, and corners with 4 Ba and 2 Zn (Zn–Te–Zn 109°).", "The formation energy is relative to bcc Ba, distorted bcc Eu (antiferromagnetic in r²SCAN+rVV10), hcp Zn and trigonal Te.", "The magnetic order is undecided, since the lowest states are too close to rank with confidence.", "It has no gap, as the valence and conduction bands overlap, by at least 0.05 eV. r²SCAN puts europium's filled 4f states too high, which often closes a gap, and then makes its magnetic order unreliable. In that functional the crystal's electrons nearly fill whole bands, so the real one may well be a semiconductor.", "With spin–orbit coupling it has no gap, as the valence and conduction bands, of both spins together, overlap by at least 0.03 eV. Without it there is none, as they overlap by at least 0.05 eV. The two overlaps come from different k-points, so a change in them needn't all be the coupling's.", "r²SCAN+rVV10 can choose the wrong magnetic order in a metal."], "on_the_method": {"known_error": "On compounds with a large volume per atom in our tests, it missed measured formation enthalpies by 0.06 eV per atom and volumes by 1.7% on average. Its competing phases and elements may have used any of our builds. Put on one zero, their energies agreed within 0.13 meV per atom in nine of ten, but about one magnetic run in fifty ended in another state."}}, "run_times": {"relaxation_and_ground_state": ["The learned potential PET-OMat, first guess at the structure, which DFT may not use (12 atoms): 8 s on 4 vCPUs (Intel Xeon).", "r²SCAN+rVV10 single point (12 atoms, 24 k-points, spin-polarised): 26 s on 4 vCPUs (Intel Xeon).", "r²SCAN+rVV10 single point, 16 runs (spin-polarised): from 13 s (12 atoms, 108 k-points, light settings) to 1.9 min (24 atoms, 150 k-points) on 16 vCPUs (Intel Xeon), summing to 11 min.", "r²SCAN+rVV10 relaxation (12 atoms, 96 k-points, spin-polarised, 7 steps): 71 s on 16 vCPUs (Intel Xeon).", "r²SCAN+rVV10 single point with band energies, 6 runs (12 atoms, 300 k-points, spin-polarised): from 45 s (bands at 6 k-points) to 77 s (bands at 131 k-points) on 16 vCPUs (Intel Xeon), summing to 5.5 min.", "r²SCAN+rVV10 single point with density of states (12 atoms, 81 k-points, 648-point k-mesh for the density of states, spin-polarised): 1.7 min on 16 vCPUs (Intel Xeon).", "r²SCAN+rVV10+SOC single point with density of states (12 atoms, 81 k-points, 648-point k-mesh for the density of states): 2.0 min on 16 vCPUs (Intel Xeon).", "r²SCAN+rVV10+SOC single point with band energies (12 atoms, 81 k-points, bands at 11 k-points): 44 s on 16 vCPUs (Intel Xeon).", "Together these used 5.9 vCPU-hours."]}}